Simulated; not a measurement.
{"series": "Substitutes for P, and its vacancy, at the perfect screw dislocation (glide set) in InP", "what_changes": "the defect", "about": "These values are gathered from the members' own records, and the series may have further members that aren't given here. A pair of members is compared in the methods that have both. The methods disagree on it if two put it in opposite orders, each by more than any stated margin, and it's otherwise too close to tell if one is within that margin. Signs are counted likewise. A percentage is null where the mean size is within the margin. Agreement between methods doesn't show that they're right.", "quantities": [{"quantity": "the binding energy at the best place found, with the Fermi level at mid-gap unless a note says otherwise, in eV (positive for attraction)", "methods_and_checks": ["Plane-wave PAW DFT, on periodic arrays of dislocations 1 to 4 nm apart. r²SCAN relaxed the structures, and the other methods are single points. This kind of calculation missed its small check against measurements. In Si, r²SCAN binds neutral O 44% and neutral B 90% more strongly than measured, and neutral Au 53% more weakly, though measurements average over sites. A weaker check of sites, mostly against images of nitride alloys, passed with 9 of 10: in eight cases in GaN, AlN and diamond (four from one experiment) r²SCAN puts the solute on the observed side of the core, as its size alone would, and in GaN it picks the dislocation that gathers more Al, but not the one that gathers more Mg. Binding energies in other hosts, and the charge levels, are unchecked."], "members": [{"member": "vacancy", "note": "Its charge is +1 at the core and +1 in the perfect crystal. Its record lists doubts.", "r²SCAN": 1.57, "HSE06": 1.61, "dielectric-dependent r²SCAN hybrid": 1.64}, {"member": "C", "note": "Its charge is +1 at the core and −1 in the perfect crystal. Its record lists doubts.", "r²SCAN": 0.23, "HSE06": 0.54, "dielectric-dependent r²SCAN hybrid": 0.33}, {"member": "N", "r²SCAN": 0.33, "HSE06": 0.35, "dielectric-dependent r²SCAN hybrid": 0.35}, {"member": "O", "note": "Its charge is +1 at the core and +1 in the perfect crystal.", "r²SCAN": 1.25, "HSE06": 1.4, "dielectric-dependent r²SCAN hybrid": 1.38}, {"member": "Si", "note": "Its charge is +1 at the core and −1 in the perfect crystal. Its record lists doubts.", "r²SCAN": 0.7, "HSE06": 1.01, "dielectric-dependent r²SCAN hybrid": 0.82}, {"member": "S", "note": "Its charge is +1 at the core and +1 in the perfect crystal. Its record lists doubts.", "r²SCAN": 0.36, "HSE06": 0.42, "dielectric-dependent r²SCAN hybrid": 0.43}, {"member": "Ga", "r²SCAN": 1.71, "HSE06": 1.88, "dielectric-dependent r²SCAN hybrid": 1.77}, {"member": "Ge", "note": "Its charge is +1 at the core and −1 in the perfect crystal. Its record lists doubts.", "r²SCAN": 0.6, "HSE06": 0.92, "dielectric-dependent r²SCAN hybrid": 0.72}, {"member": "As", "r²SCAN": 0.08, "HSE06": 0.09, "dielectric-dependent r²SCAN hybrid": 0.08}, {"member": "Se", "note": "Its charge is +1 at the core and +1 in the perfect crystal.", "r²SCAN": 0.3, "HSE06": 0.29, "dielectric-dependent r²SCAN hybrid": 0.31}, {"member": "In", "note": "Its charge is 0 at the core and +1 in the perfect crystal.", "r²SCAN": 2.01, "HSE06": 2.05, "dielectric-dependent r²SCAN hybrid": 2.02}, {"member": "Sb", "r²SCAN": 0.31, "HSE06": 0.32, "dielectric-dependent r²SCAN hybrid": 0.32}, {"member": "Te", "note": "Its charge is +1 at the core and +1 in the perfect crystal.", "r²SCAN": 0.36, "HSE06": 0.36, "dielectric-dependent r²SCAN hybrid": 0.36}, {"member": "Bi", "r²SCAN": 0.42, "HSE06": 0.42, "dielectric-dependent r²SCAN hybrid": 0.43}], "agreement": {"margin": 0.03, "all methods": {"on_each_member's_sign": {"agree": 14, "disagree": 0}, "on_each_pair's_order": {"agree": 78, "disagree": 6, "too_close_to_tell": 7}}, "HSE06 against r²SCAN": {"on_each_member's_sign": {"agree": 14, "disagree": 0}, "on_each_pair's_order": {"agree": 78, "disagree": 6, "too_close_to_tell": 7}, "mean_difference": 0.102, "mean_absolute_difference_as_percent_of_the_mean_size": 14.2, "mean_absolute_difference_in_changes_between_members_as_percent_of_their_mean_size": 20.0}, "dielectric-dependent r²SCAN hybrid against r²SCAN": {"on_each_member's_sign": {"agree": 14, "disagree": 0}, "on_each_pair's_order": {"agree": 80, "disagree": 0, "too_close_to_tell": 11}, "mean_difference": 0.0521, "mean_absolute_difference_as_percent_of_the_mean_size": 7.1, "mean_absolute_difference_in_changes_between_members_as_percent_of_their_mean_size": 8.3}}}]}